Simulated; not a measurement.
{"step": "MoCl4* → MoCl3* + Cl*", "covered_by": "Cl*, 10 in the cell, or 7.4 a nm²", "face": "Mo₃Si(110)", "about": "Part of a network of reactions for the thermal atomic layer deposition of Mo3Si on itself. The slab was cut from the crystal at rev-vdW-DF2's lattice (a = 4.891 Å), and is 6.7 Å thick, with its lowest 44% of atoms held and Si outermost. In rev-vdW-DF2 it had the lowest surface energy of 15 endings of 5 low-index faces that aren't polar, each in its smallest cell, at chemical potentials midway between those of the film's equilibria with its two neighbouring solids. In rev-vdW-DF2's tests of this slab with Cl, CO and an adatom, a finer k-mesh than the energies' moved an energy of adsorption by up to 0.008 eV (0.5%), a wider cell (where the site was the same) by 0.005 eV (0.3%), and more held layers by 0.05 eV (3.1%), where the percentages are of those energies' mean size.", "method": "Plane-wave PAW DFT in our DFT code. rev-vdW-DF2 made the structures and vibrations, from starts that learned potentials proposed, and r²SCAN+rVV10, optB88-vdW and RPBE are single points on those structures. optB88-vdW is close kin to rev-vdW-DF2, so their agreement shows little. RPBE has no dispersion, so it binds large fragments too weakly, to the slab and to each other. A star marks what is adsorbed. Energies are electronic, with no zero-point energy unless they say so. PET-MAD ran with D3 dispersion. The slab is Mo48Si24, with its lowest 32 atoms held, in a cell of 1.35 nm² by 22.5 Å, with a dipole correction. Its k-mesh is 2×2 shifted for structures and 3×3 shifted for energies, which are extrapolated from a Gaussian smearing of 0.2 eV. Each energy had a search for lower electronic states. rev-vdW-DF2's also tested for a magnet, and the other methods have spin only where it found one. In a bond or a structure the slab's atoms are marked (s) and the layer's (l), and z is from the slab's highest atom under the layer alone. Atoms count as bonded within 1.22 times the sum of their covalent radii plus 0.1 Å, and hollows of different stacking aren't told apart. Wavenumbers are with the slab held still, so by the reduced mass the stretch of a bond to one of its atoms is too low, by up to about half where that atom is much the lighter. The layer is held still too, so the stretch of a heavy atom's bond to one of its light atoms can be several times too low. The layer's copies are spectators, and whatever the equation names is added to them. Every structure has that same count, which stay whole on the slab but are arranged anew, and its energy is taken against the layer alone, as its own search arranged it, which needn't be the lowest way. What is added can squeeze the spectators into the rest of a small cell, which can cost more than on a wide face at this coverage. Only a metal atom that is added, bare or in a complex, may bond to spectators, and not if one of its ligands is their like. Any other bond to one counts as another species, and so as another step. Whether such a layer would form, or last at a process's temperature, isn't tested here. Each reactant and product is at its lowest found, in a cell of its own with the whole layer. But MoCl4* was sought by landing the free molecule, so a lower form may lie behind a barrier. A path may pass through such a form, and the values still count from the given one.", "the_layer_alone_in_rev-vdW-DF2": {"copies_by_their_bonds": {"Cl to 1 Mo and 1 Si": 6, "Cl to 1 Mo": 2, "Cl to 1 Si": 2}}, "search": "The learned potential PET-MAD began 18 scans and 40 guesses with the bonds half made, tried tops in 64 further arrangements of the spectators, and refined the lowest. DFT tried 3 of its lowest paths, and a lower one may exist. Moves between sites, of the spectators too, are taken to be faster than the step.", "known_errors": ["Against 15 barriers of small molecules on Ru, Rh, Ir and NiAl, derived from measurements (three are those of functionals that match molecular beams, one of them RPBE), the mean absolute error was 0.41 eV (46% of the mean size) in rev-vdW-DF2, 0.50 (55%) in r²SCAN+rVV10, 0.35 (39%) in optB88-vdW and 0.16 (18%) in RPBE. On average rev-vdW-DF2 put the 7 from the gas 0.56 eV (77%) too low, the 5 splittings on the surface 0.29 eV (31%) too low and the 3 recombinations 0.28 eV (22%) too high. In rev-vdW-DF2, 29 differences between them of over 0.2 eV (0.87 on average) were 58% off, and 86% had the right sign. So rev-vdW-DF2 missed our pass mark (0.2 eV and 25%, with differences under 50% off and 85% right in sign). RPBE met it. Trends between faces are barely tested. No measured case had a halogen, a precursor or a large ligand, or was on Mo or a silicide.", "In all 26 whole reactions that were checked against tabulated enthalpies (of metal halides, carbonyls and RuO₄), all four methods put the way from the gaseous precursor to the film too far uphill, by a mean 1.6 to 1.9 eV a molecule (47% to 57% of the mean size). Their spread doesn't show this error, and how it's shared among the steps is unknown.", "That check is of clean faces. Among spectators only two values were checked, water's binding among O on Ru and CO's barrier to burning among O on Rh (with 0.44 of a layer, against the measured 0.5), and the mean absolute error was 0.18 eV (20% of the mean size) in rev-vdW-DF2, 0.33 (37%) in r²SCAN+rVV10, 0.18 (21%) in optB88-vdW and 0.27 (30%) in RPBE. These are too few for a pass.", "A lower arrangement may exist. A fragment that is no step's reactant has seldom had such a start.", "Of 161 random states and tops on covered faces, a search twice as long from another seed found one lower by over 0.1 eV for 29 (18%), by 1.12 eV at most, and only a higher one for 25. It found one for 1 of the 2 that had none.", "In 14 random cases with no spin in the narrower cells, VASP's r²SCAN+rVV10 gave the saddles' heights over their two ends within 0.008 eV of this program's on average (1.0% of their mean size), and 0.04 eV at worst."], "outcome": "The top is a saddle that was converged on DFT's forces, with a negative curvature along its mode. DFT relaxations from its two sides gave the structures before and after it. Those could stop at 0.05 eV/Å, so either may be a shelf and no true minimum.", "top_above_the_reactants_eV": {"covered": {"rev-vdW-DF2": 0.26, "r²SCAN+rVV10": 0.27, "optB88-vdW": 0.27, "RPBE": 0.32, "range": "0.06 eV, 21% of their mean size (0.01 eV without RPBE)"}, "clean": {"rev-vdW-DF2": 0.12, "r²SCAN+rVV10": 0.12, "optB88-vdW": 0.17, "RPBE": 0.19}}, "top_above_the_free_molecule_eV": {"covered": {"rev-vdW-DF2": -0.41, "r²SCAN+rVV10": -0.08, "optB88-vdW": -0.18, "RPBE": 2.54, "range": "2.95 eV, 368% of their mean size (0.33 eV without RPBE)", "signs": "differ, but only by RPBE's"}, "clean": {"rev-vdW-DF2": -3.16, "r²SCAN+rVV10": -2.86, "optB88-vdW": -3.04, "RPBE": -1.25}}, "rise_of_the_top_from_the_clean_face_eV": {"rev-vdW-DF2": 2.75, "r²SCAN+rVV10": 2.78, "optB88-vdW": 2.85, "RPBE": 3.79, "range": "1.04 eV, 34% of their mean size (0.10 eV without RPBE)", "signs": "agree"}, "rates": {"about": "By transition-state theory, at kT/h over the highest in free energy of the top and the two sides, with no tunnelling, diffusion or count of equivalent paths. Where two fragments meet, a constant is per site, and is to be multiplied by both coverages. The adsorbate's atoms vibrate harmonically on a rigid slab, with imaginary modes and those under 50 cm⁻¹ raised to that, which understates the entropy of what is loosely bound. They leave out the layer's own vibrations and the entropy of its arrangements. The products apart have no energy here, so no rise to them is counted.", "°C": [200, 300, 400], "forward": {"rev-vdW-DF2_zero_point_change_to_the_top_eV": 0.0, "rev-vdW-DF2_prefactor_over_the_top_at_300_°C_per_s": "1.7e+12", "log10_rate_constant_per_s": {"rev-vdW-DF2": [9.5, 10.0, 10.3], "r²SCAN+rVV10": [9.4, 9.9, 10.2], "optB88-vdW": [9.3, 9.9, 10.2], "RPBE": [8.9, 9.5, 9.9], "range": [0.6, 0.5, 0.4], "range_without_RPBE": [0.2, 0.1, 0.1]}}, "from_the_gas": {"about": "Of an ideal gas that is trapped at every collision, and then either leaves or takes this step, on 15 sites a nm². It assumes a free way to where the path begins, which may be a ready hole in the layer, so the real chance may be orders of magnitude lower.", "collisions_per_site_and_s_at_10_Pa": [5200.0, 4800.0, 4400.0], "log10_chance_per_collision_if_the_way_in_is_free": {"rev-vdW-DF2": [-3.4, -4.0, -4.3], "r²SCAN+rVV10": [-6.9, -6.8, -6.7], "optB88-vdW": [-5.8, -5.9, -6.0], "RPBE": [-34.8, -29.8, -26.4], "range": [31.4, 25.8, 22.1], "range_without_RPBE": [3.5, 2.8, 2.4]}}}, "in_rev-vdW-DF2": {"apart": {"MoCl4*": "Mo to 2 Mo and 2 Si; Cl to 1 Mo; Cl to 1 Mo and 1 Si"}, "along_the_path": {"before": {"eV_against_the_top_on_the_structures_mesh": -0.27, "parting_Mo1–Cl2_Å": 2.34, "bonded": "Mo to 2 Mo and 2 Si; Cl to 1 Mo; Cl to 1 Mo and 1 Si"}, "top": {"eV_against_the_top_on_the_structures_mesh": 0.0, "parting_Mo1–Cl2_Å": 2.42, "bonded": "Mo to 3 Mo and 3 Si; Cl to 1 Si (×2); Cl to 1 Mo"}, "after": {"eV_against_the_top_on_the_structures_mesh": -0.21, "parting_Mo1–Cl2_Å": 3.43, "bonded": "Mo to 3 Mo and 2 Si; Cl to 1 Si (×2); Cl to 1 Mo"}}, "at_the_top": {"bonds_to_the_slab_Å": {"Mo1–Mo(s)": [2.58, 3.1, 3.13], "Mo1–Si(s)": [2.72, 2.81, 2.99], "Cl2–Si(s)": [2.62], "Cl3–Mo(s)": [2.43], "Cl4–Si(s)": [2.15]}, "own_bonds_Å": {"Mo1–Cl2": 2.42, "Mo1–Cl3": 2.39, "Mo1–Cl4": 2.63, "Mo1–Cl5": 2.34}, "bader_charge_e": -0.91, "bader_charges_e": {"Mo1": 1.11, "Cl2": -0.49, "Cl3": -0.44, "Cl4": -0.63, "Cl5": -0.45}, "work_function_eV": {"the_layer_alone": 5.65, "with_it": 5.72}, "wavenumbers_cm-1": "31i 80 85 105 127 134 168 188 197 210 254 281 290 325 355", "to_the_nearest_spectators_Å": ["Cl3–Cl(l) 3.00", "Cl2–Cl(l) 3.06", "Cl4–Cl(l) 3.15"], "structure_Å": "Mo1 0.00 0.00 1.14; Cl2 -1.72 1.14 2.39; Cl3 -1.24 -1.92 1.84; Cl4 1.13 2.23 1.97; Cl5 1.39 -0.70 2.88; Mo(s) -0.53 1.20 -1.68; Mo(s) 1.45 -0.20 -1.63; Mo(s) -1.04 -1.63 -0.57; Si(s) 1.47 2.03 -0.14; Si(s) 1.44 -2.29 -0.13; Si(s) -2.36 0.58 -0.08; Cl(l) -3.46 -3.93 1.89; Cl(l) -4.11 -0.37 1.22; Cl(l) 4.01 1.00 1.60"}}, "notes": ["In RPBE the reactant lies above the free molecule at this structure, so barriers and rates from that state mean little there."], "doubts": ["The barrier to getting through the layer from the gas has no estimate here, and may be what limits this step.", "Some of these results are doubtful; see the notes after them."], "notes_on_the_results": {"doubts": ["On PET-MAD 41 of 112 starts of MoCl4* on the clean face broke up, so it may split as it lands. Its state is only the lowest that stayed whole."]}, "run_times": ["a search for a fragment's layers with the learned potential PET-MAD (92 atoms): 3,029 s on 16 vCPUs (AMD EPYC).", "anneals by molecular dynamics, and relaxations with a learned potential, and not DFT (82 atoms): 42 s on one shared H100.", "relaxations with a learned potential, and not DFT (82 atoms): 2 s on one shared H100.", "rev-vdW-DF2 relaxation of a slab in our DFT code, 5 runs (82 atoms): 70 to 176 s each on 16 vCPUs (AMD EPYC, Intel Xeon).", "rev-vdW-DF2 single point on a slab in our DFT code, with a search for lower electronic states, 3 runs (82 to 87 atoms): 22 to 438 s each on 16 vCPUs (AMD EPYC, Intel Xeon).", "a search for a fragment's poses with the learned potential PET-MAD (77 atoms): 916 s on 16 vCPUs (AMD EPYC).", "a search for a step's saddles with the learned potential PET-MAD, 2 runs (77 to 87 atoms): 962 to 1,943 s each on 16 vCPUs (AMD EPYC).", "a search for a fragment's poses among spectators with the learned potential PET-MAD (87 atoms): 656 s on 16 vCPUs (Intel Xeon).", "rev-vdW-DF2 search for a saddle and its ends in our DFT code, with the learned potential PET-MAD choosing the steps, 3 runs (87 atoms): 251 to 3,542 s each on 16 vCPUs (AMD EPYC, Intel Xeon).", "r²SCAN+rVV10 single point on a slab in our DFT code, with a search for lower electronic states, 2 runs (82 to 87 atoms): 192 to 251 s each on 16 vCPUs (AMD EPYC, Intel Xeon).", "optB88-vdW single point on a slab in our DFT code, with a search for lower electronic states, 2 runs (82 to 87 atoms): 61 to 134 s each on 16 vCPUs (AMD EPYC, Intel Xeon).", "RPBE single point on a slab in our DFT code, with a search for lower electronic states, 2 runs (82 to 87 atoms): 46 to 88 s each on 16 vCPUs (AMD EPYC, Intel Xeon).", "rev-vdW-DF2 force constants of an adsorbate by finite differences in our DFT code (87 atoms): 1,217 s on 16 vCPUs (Intel Xeon)."]}